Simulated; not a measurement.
{"formula": "ZnGeO3", "space_group": "Pnma", "property": "quasiparticle band gap", "method": {"name": "G₀W₀ from r²SCAN with the DFT code's correction for the incomplete basis and the self-energy's off-diagonal terms, without phonons or spin–orbit coupling, but for the values that name the coupling", "program": "The DFT code, with the basis correction and the off-diagonal terms from", "known_error": "In our tests on 8 compounds of Zn, G₀W₀ from r²SCAN with the basis correction and the self-energy's diagonal alone missed 4 measured band gaps by 0.3 eV on average (by 11% in the median) and by 0.6 at worst, and was too wide in 3 and too narrow in 1. It lay from 0.13 eV below to 1.20 eV above the 4 measured optical gaps, which excitons can lower, and differed from them by 18% in the median. Spin–orbit coupling was included in those tests. This record also has the off-diagonal terms, which usually narrow the gaps of Zn's oxides. With them and with spin–orbit coupling, in 3 compounds of Zn, G₀W₀ from r²SCAN missed 3 measured band gaps by 0.2 eV on average (by 9% in the median) and by 0.3 at worst, and was too wide in 2 and too narrow in 1."}, "notes": ["For the gap with spin–orbit coupling, each band edge is moved as the coupling moves it in r²SCAN.", "Excitons absorb light below this gap: by some tens of meV in a covalent semiconductor, by up to several tenths of an eV in an oxide, and by 1 to 4 eV where molecular ions or separate groups, such as NO₂⁻ or VO₄³⁻, hold them.", "Coordinates of k are in the reciprocal axes of the conventional cell."], "caution": "Some of these results are doubtful; see the notes after them.", "structure": {"cell": {"a": 5.073, "b": 7.314, "c": 4.992}, "sites": [["Zn", "4c", 0.0393, 0.25, 0.4951], ["Ge", "4a", 0, 0, 0], ["O", "4c", 0.4419, 0.25, 0.6142], ["O", "8d", 0.191, 0.5608, 0.6849]], "relaxed_in": "r²SCAN", "starting_structure": "a calculated one from the Materials Cloud three-dimensional crystals database, as copied in the data set Massive Atomic Diversity"}, "values": {"band_gap_eV": 4.58, "gap_type": "direct, or nearly so", "valence_top_at": "Γ", "conduction_bottom_at": "Γ", "least_direct_gap_eV": 4.58, "numerical_error_eV": 0.25, "quasiparticle_weight_at_valence_top": 0.78, "quasiparticle_weight_at_conduction_bottom": 0.84, "gap_between_the_same_states_in_r²SCAN_eV": 2.76, "gap_between_the_same_states_with_bare_exchange_eV": 13.0, "band_gap_with_spin_orbit_eV": 4.58, "least_direct_gap_with_spin_orbit_eV": 4.58}, "ground_state": {"method": "r²SCAN", "program": "dft", "energy_above_hull_meV_per_atom": 100, "band_gap_eV": 2.76, "magnetic_order": "none"}, "notes_on_the_results": {"notes": ["Other k-points, in another valley or along a flat band, lie so near an edge in energy that whether the gap is direct is too close to tell. Taken at face value, the valence band is 0.03 eV lower at a point near k = (0.25, 0, 0) than at Γ.", "On 32 k-points, with the screening and the empty bands cut off at 100 eV, G₀W₀'s gap is an unconverged 4.33 eV between the two states that form the edges with the basis correction, but before the bands mix. Extrapolating the mesh, from 16 and 32 points, changes that by 0.00 eV. The DFT code's own correction for the incomplete basis, taken from two further runs on that finer mesh, one without it and one with it and with the program's own choice of bands and screening cutoff, changes it by +0.32 eV. The self-energy's off-diagonal terms, which let the bands mix, are from one more run on that mesh, and change the gap by −0.06 eV. The numerical error is about ±0.25 eV, mostly from the basis. The basis's share of that error isn't measured for this crystal, but is taken as 40% of the correction, and at least 0.25 eV. That of the mixing isn't estimated, and is left out.", "Where r²SCAN mixes Zn's filled 3d levels into the valence top, the off-diagonal terms can undo part of that and raise the top, though no second code has checked by how much.", "The weights Z, the gaps between the same states and any remark on the bands' order are for the states before they mix.", "The compact d levels of Zn converge very slowly with the basis in GW, so where they form a band edge, the gap rests on the DFT code's correction for that basis, and may be off by a few tenths of an eV. Its accuracy isn't established for Zn, where the error may be larger.", "Spin–orbit coupling changes r²SCAN's gap by under 0.02 eV.", "The quasiparticle equation is linearised, but for the off-diagonal terms' effect, which is the difference between its roots with and without them. The weights Z are from the runs without the basis correction.", "The DFT code gives the quasiparticle levels and their correction for the basis, and our own scripts extrapolate them in k-points and interpolate them onto a denser mesh of k-points.", "The remaining notes are on the crystal's structure and ground state.", "Another structure of this formula, one from the Materials Project in space group R-3, lies 84 meV per atom below the crystal."]}, "run_times": {"this_property": ["G₀W₀@r²SCAN quasiparticle energies with their ground state (20 atoms, 16 k-points, 509 bands, 100 eV screening cutoff): 34 s on 4 vCPUs (AMD EPYC).", "G₀W₀@r²SCAN quasiparticle energies with their ground state (20 atoms, 32 k-points, 509 bands, 100 eV screening cutoff): 23 s on 16 vCPUs (AMD EPYC).", "r²SCAN single point with band energies (20 atoms, 72 k-points, bands at 7 k-points): 12 s on 4 vCPUs (AMD EPYC).", "G₀W₀@r²SCAN quasiparticle energies without the basis correction, with their ground state (20 atoms, 32 k-points, 509 bands, 100 eV screening cutoff): 58 s on 4 vCPUs (Intel Xeon).", "G₀W₀@r²SCAN quasiparticle energies with the basis correction, with their ground state (20 atoms, 32 k-points, 362 bands, 101 eV screening cutoff): 67 s on 4 vCPUs (Intel Xeon).", "G₀W₀@r²SCAN quasiparticle energies with the basis correction and off-diagonal terms, with their ground state (20 atoms, 32 k-points, 362 bands, 101 eV screening cutoff): 2.9 min on 4 vCPUs (Intel Xeon).", "r²SCAN+SOC single point with band energies (20 atoms, 72 k-points, with a search for the band edges over many further k-points): 15 s on 16 vCPUs (AMD EPYC).", "Together these used 33 vCPU-minutes."]}}